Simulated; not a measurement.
{"formula": "Te4O9", "space_group": "R-3", "property": "point defect", "of": {"defect": "N on O's site", "site": ["O", "18f", 0.0303, 0.7713, 0.5461]}, "method": {"name": "HSE06 supercell at one k-point, with the atoms held where r²SCAN+rVV10 left them after a search in PBEsol, and corrected for its size", "program": "VASP 6.6.1, with our DFT code for the band gap and the permittivities, and pydefect 0.10.1 for the correction", "known_error": "Only two deep acceptors' levels were checked, which were 0.06 and 0.13 eV deeper than measured."}, "notes": ["Charges from +3 to −1 were calculated, in a supercell of 104 atoms whose images lie 11.8 Å apart. There, at one mean-value k-point, away from Γ, VASP relaxed 17 defect structures with PBEsol, and then, with r²SCAN+rVV10, the best at each charge that the defect held. A relaxation stops, often at its first step in the second functional, once it is predicted to gain under 4 meV more in the first or 8 meV in the second, and that gain is counted. One that runs out of steps may have up to 50 meV left. The size correction (after Kumagai and Oba) uses a static permittivity of 7 to 22 by axis. Of three sites it is on the one that is lowest at a charge of −1, by 0.19 and 0.29 eV in PBEsol. Its other charges were started only there, and on another site its levels may differ.", "Only the nearest neighbours are listed, so longer bonds may be left out.", "The remaining notes are on the crystal's structure and ground state.", "The gap in r²SCAN+rVV10 is typically 20 to 30% too narrow, by our tests."], "caution": "Some of these results are doubtful; see the notes after them.", "values": {"host_band_gap_eV": 3.57, "stable_charges": [3, 2, 1, -1], "further_charges_may_be_stable": true, "transition_levels": [{"charges": "+3/+2", "above_valence_band_eV": 0.65, "below_conduction_band_eV": 2.92}, {"charges": "+2/+1", "above_valence_band_eV": 1.35, "below_conduction_band_eV": 2.22}, {"charges": "+1/-1", "above_valence_band_eV": 1.54, "below_conduction_band_eV": 2.03}]}, "structure": {"cell": {"a": 9.327, "c": 14.463}, "sites": [["Te", "6c", 0, 0, 0.1817], ["Te", "18f", 0.0214, 0.2847, 0.5808], ["O", "18f", 0.0187, 0.1736, 0.2593], ["O", "18f", 0.0303, 0.7713, 0.5461], ["O", "18f", 0.0328, 0.1795, 0.9004]], "relaxed_in": "r²SCAN+rVV10", "starting_structure": "a measured one from the Crystallography Open Database"}, "ground_state": {"method": "r²SCAN+rVV10", "program": "our DFT code", "energy_above_hull_meV_per_atom": 0, "magnetic_order": "none"}, "notes_on_the_results": {"notes": ["VASP then ran HSE06 on five of the defect's structures and on the perfect cell, with the atoms held. Those are the states that were stable in r²SCAN or might become so, and the hybrid hasn't tested any other charge. The valence-band top is the perfect cell's highest level, moved by r²SCAN's step from its k-point to the true top, and the gap of 3.6 eV is HSE06's by our DFT code. These values leave out spin–orbit coupling, which hardly changes the ground state's gap.", "As the Fermi level rises through the gap, the defect's charge goes from +3 to +2, then +1, then −1. (+3/+2) lies 0.65 eV above the valence-band top and 2.92 eV below the conduction-band bottom. (+2/+1) lies 1.35 eV above the valence-band top and 2.22 eV below the conduction-band bottom. (+1/−1) lies 1.54 eV above the valence-band top and 2.03 eV below the conduction-band bottom. It takes more than one electron at once, but there the charge 0 lies 0.09 eV higher, so near that a negative U isn't shown.", "Counting from the valence-band top, the study from r²SCAN+rVV10's energies, in the same gap, has (+3/+2) at 0.76 eV; (+2/+1) at 1.32 eV; (+1/−1) at 1.47 eV.", "At a charge of −1, it has 2 Te at 1.95 to 2.03 Å, where O had 2 Te at 1.90 to 2.12 Å. At a charge of +1, it has 1 O at 1.49 Å and 2 Te at 1.99 to 2.23 Å, where O had 2 Te at 1.90 to 2.12 Å, and one O atom has moved 1.7 Å towards the defect's site. At a charge of +2, with one unpaired electron and 63% of the atoms' spin on one N, it has 1 O at 1.34 Å and 1 Te at 2.08 Å, where O had 2 Te at 1.90 to 2.12 Å, and lies 0.6 Å off the site, and one O atom has moved 1.3 Å towards the defect's site. At a charge of +3, it has 1 O at 1.24 Å, where O had 2 Te at 1.90 to 2.12 Å, and lies 0.8 Å off the site, and one O atom has moved 1.2 Å towards the defect's site.", "At a charge of +3, HSE06 leaves a force of 1.7 eV/Å, net of any in the perfect cell, on an atom, so that state might gain up to some tenths of an eV by relaxing.", "HSE06 often makes so wide a gap too narrow, by a few tenths of an eV or, in the widest, by over 2 eV, so levels may lie further from one edge or both than is given, and one just inside the true gap may be missed."]}, "run_times": {"this_property": ["Our DFT code, r²SCAN single point (26 atoms, 32 k-points): 16 s on 4 vCPUs (Intel Xeon).", "Our DFT code, r²SCAN single point (26 atoms, 5×5×5 k-mesh): 8 s on 16 vCPUs (Intel Xeon).", "Our DFT code, r²SCAN single point with band energies, 3 runs (26 atoms, 32 k-points): from 12 s (bands at 15 k-points) to 16 s (bands at 48 k-points) on 16 vCPUs (AMD EPYC), summing to 43 s.", "Our DFT code, r²SCAN single point with band energies (26 atoms, 50 k-points, bands at 4 k-points): 10 s on 4 vCPUs (AMD EPYC).", "Our DFT code, HSE06 single point with band energies (26 atoms, 32 k-points, bands at 1 k-point): 55 s on 16 vCPUs (AMD EPYC).", "Our DFT code, r²SCAN DFPT Γ-point phonons, permittivity and Born charges with their ground state (26 atoms, 50 k-points, 72-point k-mesh for the field's response in a reduced basis): 12 min on 16 vCPUs (AMD EPYC).", "pydefect, finite-size charge corrections, 22 runs: 1 to 3 s each on 4 vCPUs, summing to 45 s.", "Its runs, timed or not, include those on the perfect crystal, and the semilocal search for the defect's structures."]}}